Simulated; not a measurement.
{"material": "amorphous SiO₂/largely crystalline HfO₂ with an oxide layer of 75% Zr and 25% Pr", "family": "dipole layers between amorphous silica and largely crystalline hafnia", "design": {"dopant": "Pr", "codopant": "Zr", "share": 75}, "added_cations_1e14_per_cm2": {"Pr": 1.81, "Zr": 5.44}, "method": "Learned potentials made this structure. NEP89 quenched the two films, and PET-MAD relaxed them, and then, with every mass set to 25 u, melted the middle of the stack at 5000 K, held it at 3200 K for 4.5 ps, cooled it to 1400 K in 9 ps and then to 100 K, and relaxed it. r²SCAN in our DFT code at 500 eV (PAW, Γ point, dipole correction) then relaxed it for up to 12 steps, towards 0.12 eV/Å. Atoms tagged 0 stayed where the potentials put them, and those tagged 2 moved as one body. The undoped stacks' and crystalline oxides' values were calculated beforehand in our DFT code, with the same PAW files. A threshold shift is the vacuum step of a blank, which is the same stack with a layer of HfO₂, less this stack's. The learned potential is poor for open 4f shells, so it melted La in place of Pr, and only the DFT relaxation tells the two apart. There Pr is trivalent, with its 4f electrons held in the core, so their levels are left out of the gap.", "check_against_measurements": "This method missed its check: for six elements, differences between mean shifts were 0.32 V off, where 0.25 was allowed and predicting no change gives 0.44. That supports a large change's direction, and not its size. The other quantities are unchecked. No measured shift was compared for Pr. No measured shift was compared for Zr.", "limits": "There is no silicon channel, gate metal or fixed charge, and the layer was put at the interface by hand. The potentials have no explicit long-range electrostatics. PET-MAD's energies favour large dipoles more than r²SCAN's do, so it probably exaggerates differences between layers. The slab's free faces can set its gap. The melt's height is fixed by an assumed volume for each oxide, which the added thickness mostly repeats.", "note": "This is one small glass. Its step scatters from glass to glass by 0.6 to 1.2 V, depending on the layer, so only the mean of many is a prediction. A state's shares are as our DFT code divides it among the atoms, and another division would give other shares.", "caution": "Some of these results are doubtful; see the notes after them.", "zero_of_the_shifts": "The blank only adds HfO₂ to HfO₂, which should shift nothing, yet its vacuum step lies 0.26 ± 0.05 V from that of the stack with no layer, for an unknown cause. So the zero of these shifts is unsure by about that much, and those from the blank were mostly more negative than the measured ones.", "threshold_shift_of_all_cells_V": {"mean": -0.261, "standard_error": 0.068, "cells": 128, "mean_from_the_stack_with_no_layer": 0.004}, "r2SCAN": {"vacuum_step_hafnia_less_silica_eV": -1.998, "slab_gap_eV": 3.85, "highest_filled_state_shares": {"O": 0.96, "Si": 0.03, "Hf": 0.0, "Zr": 0.01, "Pr": 0.0}, "lowest_empty_state_shares": {"O": 0.39, "Si": 0.0, "Hf": 0.6, "Zr": 0.0, "Pr": 0.0}, "threshold_shift_V": 0.338, "largest_force_left_eV_per_angstrom": 0.2, "dopants": {"Pr": {"effective_coordination_number": 5.33, "oxygen_bond_angstrom": 2.442, "share_of_its_oxygens_on_Si": 0.0, "share_of_its_oxygens_on_Hf": 0.8}, "Zr": {"effective_coordination_number": 5.28, "oxygen_bond_angstrom": 2.085, "share_of_its_oxygens_on_Si": 0.3, "share_of_its_oxygens_on_Hf": 0.7}}, "Si_O_Si_bridges": 44, "oxygens_on_one_Si": 8, "O_O_bonds": 0}, "structure_from_the_learned_potentials": {"cell_angstrom": [10.5, 10.5, 29.0], "elements": "O O O O O O Si O O O O Si O Si O O O O O O Si Si O O O Si O O Si Si O O Si O O O Si Si O O O Si O Si O Si O O O O O Si Si Si O O Si Si O Si O Si O Si O O O Si O O O Si O Hf Hf O O Hf O Hf Hf O O Hf O O Hf O O O O O Hf Hf Hf O O O O O O Hf O Hf O O O Hf O Hf O Hf Hf Hf O O Hf O O O O O O Hf O O O O O O O O Hf O O O Hf Hf O O Hf Hf O O O O O O O O O O Zr O Pr O O O O O Pr Zr O Zr Zr Zr Zr", "tags": "01110010100100101010101110010100001011001011010001100111001001001101110112221122112222222111111122212222122211122111112121111222112112212122211111111111111111111111111", "positions_angstrom": [[5.513, 0.102, 5.497], [9.952, 1.03, 10.108], [0.003, 7.439, 11.642], [6.063, 6.762, 10.343], [1.048, 9.253, 6.261], [4.401, 6.578, 8.385], [4.342, 3.441, 9.644], [0.268, 1.223, 5.456], [6.241, 0.67, 12.321], [9.171, 1.807, 7.442], [7.974, 6.078, 5.328], [4.84, 1.566, 12.108], [6.774, 4.021, 6.306], [9.333, 6.546, 8.07], [6.002, 8.675, 12.522], [2.059, 8.61, 8.574], [8.198, 8.875, 11.303], [5.366, 3.629, 8.388], [9.172, 6.794, 9.649], [2.837, 3.448, 8.948], [5.175, 7.651, 9.31], [8.251, 4.642, 6.106], [4.382, 4.742, 10.617], [7.902, 7.267, 14.922], [4.873, 2.811, 13.125], [6.03, 10.327, 8.511], [4.247, 4.987, 6.343], [6.486, 10.364, 10.051], [10.263, 1.562, 8.595], [2.634, 8.604, 10.061], [8.074, 7.434, 7.515], [4.642, 2.486, 6.089], [9.298, 1.867, 5.822], [9.106, 3.44, 5.384], [0.714, 0.688, 12.576], [2.879, 0.58, 5.996], [6.75, 9.739, 11.556], [1.256, 6.418, 11.529], [4.71, 0.629, 7.97], [7.489, 8.835, 5.401], [3.526, 0.634, 12.521], [4.408, 0.924, 6.38], [2.413, 7.171, 10.743], [2.109, 10.358, 12.365], [7.22, 0.104, 7.458], [2.365, 7.644, 14.034], [5.75, 8.758, 8.274], [9.016, 5.047, 7.496], [2.831, 7.26, 6.44], [1.464, 2.526, 11.06], [1.993, 9.837, 10.838], [1.318, 0.357, 6.376], [1.547, 7.996, 7.167], [1.453, 3.618, 9.855], [1.78, 6.351, 13.12], [1.088, 5.019, 10.694], [7.268, 7.373, 6.082], [4.265, 6.544, 6.763], [8.315, 6.227, 12.094], [5.257, 3.793, 6.775], [1.049, 0.831, 7.913], [5.696, 5.445, 11.289], [5.643, 7.14, 6.121], [7.098, 10.354, 5.846], [4.639, 2.118, 10.565], [4.235, 8.675, 10.161], [0.276, 7.023, 7.45], [0.09, 1.742, 11.489], [5.34, 5.857, 12.836], [0.253, 3.146, 8.885], [8.124, 0.929, 5.184], [8.931, 7.386, 11.168], [0.102, 3.402, 18.616], [0.44, 1.89, 23.385], [0.44, 7.145, 23.384], [5.692, 3.044, 23.807], [6.287, 9.383, 15.503], [4.506, 2.517, 19.61], [9.194, 8.295, 23.808], [9.191, 9.73, 22.28], [0.53, 1.981, 20.033], [9.081, 4.738, 20.124], [2.185, 8.293, 23.81], [7.44, 7.147, 23.388], [7.439, 0.641, 21.799], [3.939, 0.641, 21.797], [2.19, 4.479, 22.287], [5.69, 8.294, 23.816], [9.19, 5.853, 23.757], [4.245, 6.768, 17.953], [6.589, 2.176, 19.174], [2.537, 1.865, 19.737], [7.698, 6.342, 19.551], [0.426, 8.726, 19.556], [2.446, 7.475, 17.298], [0.8, 3.389, 15.805], [7.443, 3.367, 21.992], [3.94, 5.892, 21.802], [0.443, 5.884, 21.804], [1.718, 5.418, 17.388], [0.442, 3.358, 21.994], [3.939, 7.143, 23.388], [5.687, 0.603, 23.754], [2.189, 9.728, 22.278], [5.734, 7.012, 19.92], [0.44, 8.608, 21.985], [2.193, 5.851, 23.758], [5.692, 4.484, 22.282], [1.484, 7.361, 15.413], [2.593, 0.241, 18.306], [7.351, 7.678, 18.054], [5.69, 9.732, 22.284], [9.194, 4.482, 22.286], [8.271, 3.318, 18.778], [5.467, 4.364, 20.211], [9.7, 7.056, 19.394], [2.869, 3.466, 16.617], [4.453, 1.126, 18.172], [2.188, 3.04, 23.815], [8.998, 1.87, 20.054], [3.94, 3.366, 21.998], [4.696, 2.937, 15.922], [2.159, 4.674, 20.212], [4.021, 5.679, 19.63], [1.862, 7.102, 19.297], [9.189, 0.6, 23.752], [3.941, 8.615, 21.999], [0.439, 0.634, 21.8], [8.492, 2.487, 17.004], [9.17, 9.651, 20.148], [7.439, 5.893, 21.804], [2.032, 9.069, 13.359], [7.872, 5.439, 15.728], [9.19, 3.042, 23.812], [5.688, 5.852, 23.756], [3.856, 3.938, 18.38], [7.44, 1.897, 23.381], [0.551, 5.428, 19.186], [7.439, 8.615, 21.997], [2.189, 0.598, 23.75], [3.939, 1.893, 23.383], [7.551, 0.376, 19.697], [2.068, 9.737, 20.137], [9.474, 5.019, 14.295], [3.7, 9.155, 17.625], [7.201, 10.233, 17.852], [9.664, 0.27, 15.773], [6.819, 4.276, 11.326], [5.857, 9.769, 20.102], [9.699, 5.948, 16.687], [0.406, 0.684, 18.547], [2.986, 4.728, 15.075], [5.566, 8.487, 18.491], [2.125, 1.516, 16.791], [8.731, 8.796, 16.415], [9.496, 2.743, 12.131], [5.862, 5.901, 15.51], [1.007, 8.915, 17.662], [7.15, 3.98, 14.374], [7.464, 5.028, 18.018], [6.196, 1.174, 16.307], [5.902, 7.782, 14.312], [3.866, 7.65, 14.573], [8.297, 4.273, 12.666], [10.446, 1.737, 16.702], [0.611, 5.344, 15.37], [4.94, 4.41, 14.359]]}, "structure_after_r2SCAN": {"cell_angstrom": [10.5, 10.5, 29.0], "elements": "O O O O O O Si O O O O Si O Si O O O O O O Si Si O O O Si O O Si Si O O Si O O O Si Si O O O Si O Si O Si O O O O O Si Si Si O O Si Si O Si O Si O Si O O O Si O O O Si O Hf Hf O O Hf O Hf Hf O O Hf O O Hf O O O O O Hf Hf Hf O O O O O O Hf O Hf O O O Hf O Hf O Hf Hf Hf O O Hf O O O O O O Hf O O O O O O O O Hf O O O Hf Hf O O Hf Hf O O O O O O O O O O Zr O Pr O O O O O Pr Zr O Zr Zr Zr Zr", "tags": "01110010100100101010101110010100001011001011010001100111001001001101110112221122112222222111111122212222122211122111112121111222112112212122211111111111111111111111111", "positions_angstrom": [[5.513, 0.102, 5.497], [9.995, 0.977, 10.095], [0.006, 7.397, 11.681], [6.122, 6.76, 10.278], [1.048, 9.253, 6.261], [4.401, 6.578, 8.385], [4.344, 3.429, 9.623], [0.268, 1.223, 5.456], [6.307, 0.68, 12.282], [9.171, 1.807, 7.442], [7.974, 6.078, 5.328], [4.897, 1.532, 11.987], [6.774, 4.021, 6.306], [9.333, 6.546, 8.07], [6.071, 8.71, 12.599], [2.059, 8.61, 8.574], [8.242, 8.892, 11.303], [5.366, 3.629, 8.388], [9.217, 6.815, 9.644], [2.837, 3.448, 8.948], [5.193, 7.644, 9.291], [8.251, 4.642, 6.106], [4.407, 4.726, 10.602], [8.011, 7.256, 14.774], [4.955, 2.836, 12.893], [6.03, 10.327, 8.511], [4.247, 4.987, 6.343], [6.49, 10.325, 10.052], [10.263, 1.562, 8.595], [2.664, 8.596, 10.034], [8.074, 7.434, 7.515], [4.642, 2.486, 6.089], [9.298, 1.867, 5.822], [9.106, 3.44, 5.384], [0.807, 0.648, 12.561], [2.879, 0.58, 5.996], [6.795, 9.727, 11.558], [1.245, 6.382, 11.442], [4.71, 0.629, 7.97], [7.489, 8.835, 5.401], [3.612, 0.612, 12.486], [4.408, 0.924, 6.38], [2.375, 7.151, 10.652], [2.199, 10.34, 12.306], [7.22, 0.104, 7.458], [2.35, 7.563, 13.906], [5.75, 8.758, 8.274], [9.016, 5.047, 7.496], [2.831, 7.26, 6.44], [1.503, 2.496, 11.036], [2.05, 9.858, 10.779], [1.318, 0.357, 6.376], [1.547, 7.996, 7.167], [1.456, 3.588, 9.836], [1.874, 6.248, 12.982], [1.041, 4.983, 10.645], [7.268, 7.373, 6.082], [4.265, 6.544, 6.763], [8.259, 6.238, 12.021], [5.257, 3.793, 6.775], [1.049, 0.831, 7.913], [5.751, 5.444, 11.206], [5.643, 7.14, 6.121], [7.098, 10.354, 5.846], [4.651, 2.053, 10.453], [4.26, 8.626, 10.196], [0.276, 7.023, 7.45], [0.152, 1.673, 11.463], [5.402, 5.898, 12.743], [0.235, 3.134, 8.894], [8.124, 0.929, 5.184], [8.944, 7.392, 11.159], [0.295, 3.211, 18.108], [0.665, 1.701, 22.896], [0.665, 6.956, 22.894], [5.918, 2.854, 23.317], [5.975, 9.01, 15.78], [4.716, 2.286, 19.187], [9.419, 8.106, 23.319], [9.416, 9.541, 21.79], [0.735, 1.849, 19.556], [9.274, 4.529, 19.634], [2.41, 8.104, 23.32], [7.665, 6.958, 22.899], [7.664, 0.452, 21.309], [4.164, 0.452, 21.307], [2.415, 4.29, 21.797], [5.916, 8.105, 23.326], [9.416, 5.664, 23.267], [4.435, 6.542, 17.47], [6.794, 1.914, 18.578], [2.745, 1.653, 19.303], [7.871, 6.156, 19.098], [0.692, 8.417, 19.223], [2.672, 7.315, 16.815], [0.978, 3.169, 15.303], [7.668, 3.178, 21.502], [4.165, 5.703, 21.312], [0.668, 5.695, 21.314], [1.965, 5.193, 16.914], [0.667, 3.169, 21.505], [4.164, 6.954, 22.898], [5.912, 0.414, 23.264], [2.414, 9.539, 21.789], [5.929, 6.765, 19.399], [0.665, 8.419, 21.496], [2.418, 5.662, 23.268], [5.917, 4.294, 21.793], [1.295, 7.3, 15.146], [2.745, 0.052, 17.886], [7.654, 7.504, 17.636], [5.915, 9.542, 21.795], [9.419, 4.292, 21.796], [8.472, 3.11, 18.287], [5.692, 4.124, 19.738], [9.905, 6.858, 18.959], [3.019, 3.25, 16.234], [4.639, 0.891, 17.74], [2.413, 2.851, 23.325], [9.202, 1.694, 19.583], [4.166, 3.177, 21.508], [4.891, 2.817, 15.621], [2.32, 4.442, 19.728], [4.202, 5.46, 19.136], [2.091, 6.851, 18.841], [9.414, 0.411, 23.263], [4.166, 8.426, 21.51], [0.664, 0.445, 21.311], [8.699, 2.343, 16.49], [9.447, 9.437, 19.699], [7.664, 5.704, 21.315], [2.19, 9.0, 13.235], [8.043, 5.384, 15.517], [9.416, 2.853, 23.322], [5.913, 5.663, 23.267], [4.037, 3.696, 17.972], [7.666, 1.708, 22.892], [0.703, 5.233, 18.62], [7.664, 8.426, 21.508], [2.414, 0.409, 23.261], [4.164, 1.704, 22.893], [7.847, 0.129, 19.177], [2.295, 9.539, 19.702], [9.603, 5.03, 14.016], [3.79, 8.928, 17.332], [7.915, 10.152, 17.296], [9.996, 0.01, 15.278], [6.862, 4.263, 11.183], [6.14, 9.548, 19.505], [9.943, 5.635, 16.507], [0.62, 0.56, 18.072], [3.126, 4.56, 14.716], [5.76, 8.239, 17.883], [2.328, 1.311, 16.327], [9.371, 8.527, 16.193], [9.542, 2.647, 12.097], [6.006, 5.817, 15.357], [1.162, 8.724, 17.305], [7.29, 3.951, 14.176], [7.583, 4.813, 17.594], [6.387, 0.992, 16.09], [5.965, 7.632, 14.308], [3.743, 7.462, 14.724], [8.376, 4.236, 12.482], [10.637, 1.519, 16.207], [0.81, 5.123, 15.002], [5.091, 4.323, 14.172]]}, "notes_on_the_results": {"known_limit": "Where our DFT code holds a lanthanide's 4f shell in the core, it uses pslibrary's PAW files with an added f projector. That projector was set by agreement with VASP, so a repeat in VASP isn't wholly independent. "}, "run_times": ["melt and quench of 2 cells with the learned potential PET-MAD, 64 runs (167 atoms): 2,138 to 7,939 s each on 4 vCPUs (AMD EPYC, Intel Xeon).", "r²SCAN relaxation in our DFT code, 128 runs (167 atoms): 136 to 1,283 s each on 16 vCPUs (AMD EPYC, Intel Xeon).", "HSE06 single point in our DFT code, 4 runs (167 atoms): 531 to 1,352 s each on 16 vCPUs (AMD EPYC, Intel Xeon)."]}